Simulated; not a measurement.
{"formula": "TaSi2", "space_group": "P6_422", "property": "vacancy", "of": {"defect": "Si vacancy", "charge": 0}, "method": {"name": "r²SCAN supercell, relaxed in a fixed cell", "program": "dft", "known_error": "In 25 pure metals the vacancy's energy was 0.3 eV from the measured one on average and up to 1.1 eV off; no alloy or metallic compound was checked, and of magnetic compounds only two oxides, whose O vacancies were 0.3 and 0.9 eV too high."}, "notes": ["It is in a supercell of 72 atoms that repeats every 9.6 Å.", "In the compound the chemical potential of Si is at most its element's, and wherever it is lower, the vacancy costs less by as much.", "The values leave out spin–orbit coupling."], "values": {"formation_energy_with_its_atom_put_in_its_element_eV": 2.02, "the_same_with_no_atom_moved_eV": 2.38, "element_as": "Si (space group Fd-3m)", "change_of_net_moment_muB": 0.0}, "structure": {"cell": {"a": 4.779, "c": 6.555}, "sites": [["Ta", "3c", 0.5, 0, 0], ["Si", "6i", 0.1583, 0.3166, 0]], "relaxed_in": "r²SCAN", "starting_structure": "a measured one from the Crystallography Open Database"}, "ground_state": {"method": "r²SCAN", "program": "dft", "energy_above_hull_meV_per_atom": 0, "magnetic_order": "none"}, "notes_on_the_results": {"notes": ["Relaxing moves the nearest atoms: 5 Si by 0.11 Å inwards on average; 5 Ta by 0.05 Å outwards on average.", "A learned potential (PET-OMat) gave DFT its first guess. It also pushed the atoms around this vacancy to look for other minima, and the lowest that it reached in that way led DFT to a higher form. Also relaxed: the same site from a pushed guess, 0.48 eV higher (its largest move is Si's 1.46 Å and its shortest new contact is Si–Si at 2.38 Å). That comparison is only on the relaxation's coarser k-points."]}, "run_times": {"this_property": ["The learned potential PET-OMat, relaxations of a supercell with a vacancy (71 atoms, 1 defect position): 43 s on 16 vCPUs (Intel Xeon).", "r²SCAN relaxation in a fixed cell (71 atoms, 18 k-points, 5 steps): 4 s on one H100 GPU.", "r²SCAN relaxation in a fixed cell, 2 runs (18 k-points): 39 s (72 atoms, 4 steps) and 51 s (71 atoms, 5 steps) on 16 vCPUs (AMD EPYC).", "r²SCAN single point, 5 runs (71 atoms): from 28 s (18 k-points) to 3.6 min (180 k-points) on 16 vCPUs (AMD EPYC), summing to 8.1 min.", "r²SCAN single point (71 atoms, 18 k-points, spin-polarised): 5 s on one H100 GPU.", "r²SCAN single point, 2 runs (9 atoms): 9 s (144 k-points) and 11 s (1,440 k-points) on 4 vCPUs.", "Together these used 2.8 vCPU-hours and 9 s of an H100.", "Its runs, timed or not, include those on the perfect crystal, but not any shared ones behind its element's energy."]}}